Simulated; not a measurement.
{"formula": "Li2ScPuTe4", "space_group": "P2/m", "property": "relaxed structure and formation energy", "method": {"name": "r²SCAN+rVV10", "program": "dft", "known_error": "On compounds of Pa to Cm in our tests, with or without rVV10, it missed over 50 measured formation enthalpies by 0.07 to 0.08 eV per atom and 147 volumes by 2.2% on average."}, "notes": ["A learned potential took the relaxation's first steps, and DFT finished it. No distortion of lower symmetry was looked for, except any that an order of spins or orbitals brings, so the crystal may be unstable against one.", "The values with spin–orbit coupling rest on a further run, with no atom moved and the spins started along c. All the others leave it out. With Pa to Cm we haven't tested the coupling's effect on the formation energy against measurement, and it can differ much between functionals and between programs.", "The hull is built from a list of measured and predicted phases of these elements, in the same method. Most of those were relaxed by a learned potential and then loosely by DFT, which in a few left the potential's cell as it was.", "In our tests the cohesive energies of 22 transition metals missed by 0.4 eV per atom on average, and a compound carries its elements' errors in proportion.", "In our tests the cohesive energies of Th to Cm missed by up to 1 eV per atom.", "The density takes Pu's mass number as 244.", "A label such as Li1 counts that element's sites, in the structure's order.", "The formation energy is relative to bcc Li, hcp Sc (ferromagnetic in r²SCAN+rVV10, unlike the real metal; the moments lower that metal by about 40 meV per Sc atom), distorted δ-Pu (not its usual form, antiferromagnetic in r²SCAN+rVV10, unlike the real metal) and trigonal Te.", "Our list of phases has no other structure of this formula, so none was compared.", "A partly filled 5f shell has several states in r²SCAN, and a calculation can end in one that is up to 0.1 eV per atom above the lowest, with another gap and another ranking of the magnetic orders.", "The moments on plutonium are the spins alone, without the orbital moment, which opposes the spin and is usually as large or larger. The real moments on plutonium, and their order, may be quite different, or they may vanish. With five 5f electrons plutonium's real moment is about 1 μB at most, and with six it is zero, so a larger spin here doesn't mean a larger real moment.", "Plutonium has no stable isotope, so this crystal is radioactive.", "Its gap is called direct or indirect in the zone of the magnetic cell, which is twice as large as the crystal's primitive cell and folds its bands.", "With moments on an open 5f shell, the gap in r²SCAN+rVV10 was typically one to two thirds of HSE06's in our tests, both without spin–orbit coupling, which may narrow them.", "r²SCAN+rVV10 can choose the wrong magnetic order, or give one to a crystal that really has none."], "caution": "Some of these results are doubtful; see the notes after them.", "structure": {"cell": {"a": 7.36, "b": 4.276, "c": 7.479, "beta": 109.43}, "sites": [["Li", "1a", 0, 0, 0], ["Li", "1f", 0, 0.5, 0.5], ["Sc", "1e", 0.5, 0.5, 0], ["Pu", "1g", 0.5, 0, 0.5], ["Te", "2m", 0.2533, 0, 0.7661], ["Te", "2n", 0.2448, 0.5, 0.2325]], "relaxed_in": "r²SCAN+rVV10", "before_relaxation": {"source": "a calculated one from the Alexandria database", "space_group": "P2/m", "cell": {"a": 7.41, "b": 4.286, "c": 7.426, "beta": 109.55}, "sites": [["Li", "1a", 0, 0, 0], ["Li", "1f", 0, 0.5, 0.5], ["Sc", "1e", 0.5, 0.5, 0], ["Pu", "1g", 0.5, 0, 0.5], ["Te", "2m", 0.2526, 0, 0.7637], ["Te", "2n", 0.2457, 0.5, 0.2352]]}}, "values": {"formation_energy_eV_per_atom": -1.335, "energy_above_hull_meV_per_atom": 25, "cohesive_energy_eV_per_atom": 3.98, "band_gap_eV": 0.57, "gap_is_direct": false, "least_direct_gap_eV": 0.78, "density_g_per_cm3": 6.08, "volume_Å3_per_atom": 27.75, "magnetic_order": "antiferromagnetic", "kind_of_order_is_decided_in_this_method": true, "net_moment_μB_per_formula_unit": 0.0, "formation_energy_with_spin_orbit_eV_per_atom": -1.318, "band_gap_with_spin_orbit_eV": 0.49, "dimensions_of_bonding": 3, "is_polar": false, "nearest_neighbours_Å": {"Li–Te": 2.95, "Sc–Te": 2.95, "Pu–Te": 3.1}, "neighbours": {"Li1": "6 Te (2 at 2.95 and 4 at 2.96 Å) [LiTe₆ octahedron]", "Li2": "6 Te (4 at 3.09 and 2 at 3.11 Å) [LiTe₆ octahedron, angles 87 to 93°]", "Sc": "6 Te (2 at 2.95 and 4 at 2.97 Å) [ScTe₆ octahedron]", "Pu": "6 Te (4 at 3.10 and 2 at 3.11 Å) [PuTe₆ octahedron, angles 87 to 93°]", "Te1": "3 Li (1 at 2.95 and 2 at 3.09 Å), 2 Sc at 2.97 Å and 1 Pu at 3.11 Å", "Te2": "1 Sc at 2.95 Å, 3 Li (2 at 2.96 and 1 at 3.11 Å) and 2 Pu at 3.10 Å"}, "lowest_mixture_of_other_formulas": [{"formula": "LiScTe2", "space_group": "P-3m1", "share_of_atoms": 0.5, "formation_energy_eV_per_atom": -1.395, "structure_is_from": "OQMD"}, {"formula": "Pu2Te3", "space_group": "Pnma", "share_of_atoms": 0.312, "formation_energy_eV_per_atom": -1.416, "structure_is_by_analogy": true}, {"formula": "Li2Te", "space_group": "Fm-3m", "share_of_atoms": 0.188, "formation_energy_eV_per_atom": -1.178, "structure_is_from": "the Materials Project"}], "energy_above_that_mixture_meV_per_atom": 25}, "notes_on_the_results": {"notes": ["Through its 6 Te, Li1 shares edges with 6 Li, 4 Sc and 2 Pu, and corners with 6 Pu. Through its 6 Te, Li2 shares edges with 6 Li, 2 Sc and 4 Pu, and corners with 6 Sc. Through its 6 Te, Sc shares edges with 6 Li, 2 Sc and 4 Pu, and corners with 6 Li. Through its 6 Te, Pu shares edges with 6 Li, 4 Sc and 2 Pu, and corners with 6 Li.", "In rougher runs, whose k-points may differ, another magnetic order lies only 2.0 meV per Pu above the one that is given, and has a gap in r²SCAN+rVV10 that is about 0.3 eV narrower.", "Spin–orbit coupling changes the gap by at most a third, and on average narrows the direct gaps by under a third of the least one, so the bands are taken not to be inverted by it."]}, "run_times": {"relaxation_and_ground_state": ["The learned potential PET-OMat, first guess at the structure, which DFT may not use (8 atoms): 7 s on 4 vCPUs (AMD EPYC).", "r²SCAN+rVV10 single point, 6 runs (8 atoms, spin-polarised): from 97 s (48 k-points) to 3.4 min (96 k-points, light settings) on 4 vCPUs (Intel Xeon), summing to 15 min.", "r²SCAN+rVV10 single point, 14 runs (spin-polarised): from 21 s (16 atoms, 48 k-points, light settings) to 6.9 min (16 atoms, 105 k-points) on 16 vCPUs, summing to 18 min.", "r²SCAN+rVV10 relaxation, 2 runs (spin-polarised): 2.3 min (8 atoms, 96 k-points, 7 steps) and 2.8 min (16 atoms, 48 k-points, 5 steps) on 16 vCPUs (Intel Xeon).", "r²SCAN+rVV10 single point with band energies, 3 runs (16 atoms, spin-polarised): from 23 s (30 k-points, bands at 11 k-points) to 5.2 min (105 k-points, bands at 15 k-points) on 16 vCPUs, summing to 10 min.", "r²SCAN+rVV10+SOC single point with band energies, 2 runs (16 atoms, 30 k-points): 6.0 min (bands at 11 k-points) and 34 min (with a search for the band edges over many further k-points) on 16 vCPUs (Intel Xeon).", "Together these used 21 vCPU-hours."]}}